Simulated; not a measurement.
{"formula": "Ca2PdAg3", "space_group": "Cm", "property": "plasma frequency and Fermi velocity", "method": {"name": "r²SCAN", "program": "The DFT code and BoltzTraP2 26.3.1", "known_error": "In our tests on 28 metals, its plasma frequencies missed the measured ones by 13% in the median and were mostly too high, most of all in the magnets Fe and FeSn, at 1.7 and 2.6 times the measured."}, "notes": ["BoltzTraP2 interpolated the bands from 3426 irreducible k-points. The sums over the Fermi surface are at 300 K, without spin–orbit coupling. The plasma frequency is Drude's, unscreened. All electrons are taken to have one mean free path λ, which isn't calculated. Correlations that make electrons heavier are left out."], "structure": {"cell": {"a": 10.528, "b": 4.498, "c": 7.212, "beta": 128.72}, "sites": [["Ca", "2a", 0, 0, 0], ["Ca", "2a", 0.1051, 0, 0.61], ["Pd", "2a", 0.401, 0, 0.6193], ["Ag", "2a", 0.3945, 0, 0.2218], ["Ag", "2a", 0.7112, 0, 0.0122], ["Ag", "2a", 0.7199, 0, 0.4128]], "relaxed_in": "r²SCAN", "starting_structure": "a calculated one from the Alexandria database"}, "values": {"plasma_frequency_eV": 4.57, "rms_fermi_velocity_1e5_m_per_s": 7.22, "resistivity_times_mean_free_path_1e-16_ohm_m2": 18.0, "lowest_plasma_frequency_eV": 4.06, "highest_plasma_frequency_eV": 4.87, "resistivity_times_mean_free_path_along_best_axis_1e-16_ohm_m2": 15.6, "resistivity_times_mean_free_path_along_worst_axis_1e-16_ohm_m2": 23.0}, "ground_state": {"method": "r²SCAN", "program": "dft", "energy_above_hull_meV_per_atom": 33, "magnetic_order": "none"}, "notes_on_the_results": {"notes": ["The plasma frequency is 4.87 eV along b, 4.73 at 6° from a and 4.06 at 6° from the normal to the ab plane, with a root mean square of 4.57. On their own k-mesh, these sums have 0.34 states per eV and atom at the Fermi level.", "The resistivity times λ is 15.6 × 10⁻¹⁶ Ω m² along b, 17.0 at 19° from a and 23.0 at 19° from the normal to the ab plane, with a harmonic mean of 18.0."]}, "run_times": {"this_property": ["r²SCAN single point with band energies (6 atoms, 360 k-points, bands at 163 k-points): 49 s on 4 vCPUs (AMD EPYC).", "r²SCAN single point with band energies, 8 runs (6 atoms, 360 k-points): from 19 s (bands at 457 k-points) to 30 s (bands at 1,224 k-points) on 16 vCPUs (AMD EPYC), summing to 3.0 min.", "BoltzTraP2, band interpolation and Boltzmann transport, 3 runs (6 atoms, 4 bands): from 10 s (163 irreducible k-points) to 12 s (1,224 irreducible k-points) on 4 vCPUs (AMD EPYC), summing to 32 s.", "BoltzTraP2, band interpolation and Boltzmann transport (6 atoms, 4 bands, 3,426 irreducible k-points): 34 s on 32 vCPUs (AMD EPYC).", "Together these used 72 vCPU-minutes."]}}